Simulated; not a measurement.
{"formula": "LaBiAl2O6", "space_group": "Imm2", "property": "electric field gradients and quadrupole couplings", "method": {"name": "r²SCAN", "program": "dft", "known_error": "In our tests on 74 crystals, 83 quadrupole couplings of various elements lay typically 10% from the measured ones, and within 25% four times in five, though small ones can be far off."}, "notes": ["The gradients are for atoms at rest. Vzz is the tensor's principal value of largest size. A coupling is the size of eQVzz/h, for the isotope's tabulated quadrupole moment Q (Stone, IAEA, INDC(NDS)-0833, 2021, and for Bi arXiv:2503.19488). A site's number counts its element's sites in the structure's order. The gradients are calculated with harder PAW data than usual, which can change the gradients at elements other than Bi by about a tenth.", "Spin–orbit coupling is left out, which can move the gradients at and beside Bi. In our tests it moved some heavy elements' by next to nothing, and Bi's in Bi₂Se₃ by over half.", "The remaining notes are on the crystal's structure and ground state.", "With spin–orbit coupling a gap in r²SCAN is usually too narrow, so it needn't be nearer the real one than the gap without."], "caution": "Some of these results are doubtful; see the notes after them.", "structure": {"cell": {"a": 5.377, "b": 7.542, "c": 5.423}, "sites": [["La", "2a", 0, 0, 0], ["Bi", "2b", 0, 0.5, 0.0525], ["Al", "4d", 0, 0.2464, 0.4907], ["O", "2a", 0, 0, 0.4446], ["O", "2b", 0, 0.5, 0.4931], ["O", "8e", 0.2455, 0.273, 0.2273]], "relaxed_in": "r²SCAN", "starting_structure": "a calculated one, made by putting other elements into a structure from the Materials Project or the Crystallography Open Database and relaxing it with the learned potential PET-OMat"}, "values": {"sites": {"La": {"Vzz_1e21_V_per_m2": -4.9, "asymmetry": 0.62, "isotope": "139La", "quadrupole_coupling_size_MHz": 24.4, "highest_NQR_line_MHz": 5.02}, "Bi": {"Vzz_1e21_V_per_m2": -14.9, "asymmetry": 0.96, "Vzz_axis": "along c (towards a neighbouring O)", "isotope": "209Bi", "quadrupole_coupling_size_MHz": 152, "highest_NQR_line_MHz": 23.3}, "Al": {"Vzz_1e21_V_per_m2": -0.52, "asymmetry": 0.16, "isotope": "27Al", "quadrupole_coupling_size_MHz": 1.84, "highest_NQR_line_MHz": 0.548}, "O1": {"Vzz_1e21_V_per_m2": 2.33, "asymmetry": 0.67, "isotope": "17O", "quadrupole_coupling_size_MHz": 1.44, "highest_NQR_line_MHz": 0.403}, "O2": {"Vzz_1e21_V_per_m2": -2.61, "asymmetry": 0.09, "isotope": "17O", "quadrupole_coupling_size_MHz": 1.61, "highest_NQR_line_MHz": 0.484}, "O3": {"Vzz_1e21_V_per_m2": -2.35, "asymmetry": 0.14, "isotope": "17O", "quadrupole_coupling_size_MHz": 1.46, "highest_NQR_line_MHz": 0.435}}}, "ground_state": {"method": "r²SCAN", "program": "dft", "energy_above_hull_meV_per_atom": 34, "magnetic_order": "none"}, "notes_on_the_results": {"notes": ["By Löwdin's projections, Bi's p orbital along the axis of Vzz holds 0.56 electrons, and the two across it 0.49 each on average. These counts move charge from anions to cations, so they compare only between sites with like neighbours, and to about 0.03 electron. In our tests an imbalance of under 0.2 electron followed the gradient poorly.", "Where the asymmetry is near 1, Vzz's sign and axis say little.", "The remaining notes are on the crystal's structure and ground state.", "The crystal's relaxation began in space group Cm with 10 atoms in the primitive cell, and ended within 0.03 Å of the higher symmetry of space group Imm2.", "Without spin–orbit coupling, a wide gap in r²SCAN of an oxide of Bi is typically within about 10% of the measured edge of absorption."]}, "run_times": {"this_property": ["r²SCAN single point with electric field gradients (10 atoms, 7×7×7 k-mesh, 800 eV cutoff): 33 s on 4 vCPUs (AMD EPYC).", "r²SCAN single point (10 atoms, 7×7×7 k-mesh): 25 s on 4 vCPUs (AMD EPYC).", "Together these used 3.9 vCPU-minutes."]}}